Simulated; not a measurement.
{"formula": "Eu5Ge3", "space_group": "I4/mcm", "property": "relaxed structure and formation energy", "method": {"name": "r²SCAN", "program": "dft", "known_error": "On alloys and other crystals with few anions or none in our tests, it missed measured formation enthalpies by 0.05 eV per atom and volumes by 1.5% on average. Its competing phases and elements may have used any of our builds. Put on one zero, their energies agreed within 0.13 meV per atom in nine of ten, but about one magnetic run in fifty ended in another state."}, "notes": ["A learned potential took the relaxation's first steps, and DFT finished it. No distortion of lower symmetry was looked for, except any that an order of spins or orbitals brings, so the crystal may be unstable against one.", "The hull is built from a list of measured and predicted phases of these elements, in the same method. Most of those were relaxed by a learned potential and then loosely by DFT, which in a few left the potential's cell as it was.", "The states at the Fermi level are averaged over about 0.1 eV.", "A label such as Eu1 counts that element's sites, in the structure's order.", "r²SCAN puts Eu's filled 4f levels too high, which narrows the gap of a compound of divalent Eu or closes it, and its volume can be 5% too small.", "r²SCAN can choose the wrong magnetic order in a metal."], "values": {"formation_energy_eV_per_atom": -0.739, "energy_above_hull_meV_per_atom": 0, "cohesive_energy_eV_per_atom": 3.56, "band_gap_eV": 0.0, "states_at_fermi_level_per_eV_per_atom": 0.96, "unenhanced_sommerfeld_coefficient_mJ_per_K2_per_mol_of_atoms": 2.26, "density_g_per_cm3": 7.02, "volume_Å3_per_atom": 28.9, "magnetic_order": "ferromagnetic", "kind_of_order_is_decided_in_this_method": true, "net_moment_μB_per_formula_unit": 35.11, "dimensions_of_bonding": 3, "is_polar": false, "nearest_neighbours_Å": {"Ge–Ge": 2.57, "Eu–Ge": 3.17}, "neighbours": {"Eu1": "6 Ge (4 at 3.17 and 2 at 3.71 Å) and 8 Eu at 3.63 Å", "Eu2": "5 Ge (3 at 3.19 and 2 at 3.29 Å) and 10 Eu at 3.50 to 4.14 Å", "Ge1": "10 Eu (8 at 3.29 and 2 at 3.71 Å)", "Ge2": "1 Ge at 2.57 Å and 8 Eu (2 at 3.17 and 6 at 3.19 Å)"}, "lowest_mixture_of_other_formulas": [{"formula": "Eu2Ge", "space_group": "Pnma", "share_of_atoms": 0.75, "formation_energy_eV_per_atom": -0.693, "structure_is_from": "the Materials Project"}, {"formula": "EuGe", "space_group": "Cmcm", "share_of_atoms": 0.25, "formation_energy_eV_per_atom": -0.809, "structure_is_from": "the Materials Project"}], "energy_above_that_mixture_meV_per_atom": -17}, "structure": {"cell": {"a": 7.893, "c": 14.844}, "sites": [["Eu", "4c", 0, 0, 0], ["Eu", "16l", 0.1755, 0.6755, 0.1461], ["Ge", "4a", 0, 0, 0.25], ["Ge", "8h", 0.3849, 0.8849, 0]], "relaxed_in": "r²SCAN", "before_relaxation": {"source": "a calculated one from the Materials Project", "space_group": "I4/mcm", "cell": {"a": 7.905, "c": 14.988}, "sites": [["Eu", "4c", 0, 0, 0], ["Eu", "16l", 0.1757, 0.6757, 0.1459], ["Ge", "4a", 0, 0, 0.25], ["Ge", "8h", 0.3854, 0.8854, 0]]}}, "notes_on_the_results": {"notes": ["The formation energy is relative to distorted bcc Eu (antiferromagnetic in r²SCAN) and diamond Ge.", "Another structure of this formula, one built by analogy in space group P4/ncc, is level with the crystal, and has nearly the same volume.", "The relaxed crystal is itself among the listed phases, one from the Materials Project, and the Materials Project or the COD lists a sample in its space group."]}, "run_times": {"relaxation_and_ground_state": ["r²SCAN single point (16 atoms, 3×3×3 k-mesh, spin-polarised): 31 s on 4 vCPUs (AMD EPYC).", "r²SCAN single point, 20 runs (spin-polarised): from 13 s (16 atoms, 5×5×5 k-mesh, light settings) to 3.0 min (32 atoms, 64 k-points, light settings) on 16 vCPUs (AMD EPYC), summing to 14 min.", "r²SCAN relaxation, 3 runs (spin-polarised): from 34 s (16 atoms, 5×5×5 k-mesh, 5 steps) to 1.7 min (32 atoms, 75 k-points, 6 steps) on 16 vCPUs (AMD EPYC), summing to 3.0 min.", "r²SCAN single point with band energies, 2 runs (16 atoms, 200 k-points, spin-polarised): 29 s (bands at 7 k-points) and 56 s (bands at 61 k-points) on 16 vCPUs (AMD EPYC).", "Together these used 4.8 vCPU-hours."]}}